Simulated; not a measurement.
{"formula": "Ag2BeSnTe4", "space_group": "I-42m", "property": "electronic permittivity and Born charges", "method": {"name": "HSE06 perturbation theory, with the ions held, on the structure from r²SCAN+rVV10", "program": "dft", "known_error": "In our tests of HSE06 on 19 crystals without moments, the electronic permittivity was typically 2% from the measured one, and at worst 35% too low."}, "notes": ["HSE06, or a U, can also open a gap in a crystal that is really a metal, and an insulator's response then doesn't apply to it.", "The structure's stability wasn't tested in HSE06.", "The remaining notes are on the crystal's structure and ground state.", "The ground state's two gaps alone don't show whether spin–orbit coupling has inverted the bands.", "r²SCAN+rVV10 puts Cu's and Ag's filled d levels too high, so such a compound's gap is typically 0.6 to 1.1 eV too narrow, and can close."], "caution": "Some of these results are doubtful; see the notes after them.", "values": {"electronic_permittivity": null, "refractive_index": null, "principal_refractive_indices": null, "birefringence": null, "reflectance_below_the_gap": null, "electronic_polarisability_Å3_per_formula_unit": null, "electronic_permittivity_tensor": null, "born_charges_e": null}, "structure": {"cell": {"a": 6.051, "c": 13.025}, "sites": [["Ag", "4d", 0, 0.5, 0.25], ["Be", "2a", 0, 0, 0], ["Sn", "2b", 0, 0, 0.5], ["Te", "8i", 0.226, 0.226, 0.1182]], "relaxed_in": "r²SCAN+rVV10", "starting_structure": "a calculated one, made by putting other elements into a structure from the Materials Project or the Crystallography Open Database and relaxing it with the learned potential PET-OMat"}, "ground_state": {"method": "r²SCAN+rVV10", "program": "dft", "energy_above_hull_meV_per_atom": 59, "magnetic_order": "none"}, "notes_on_the_results": {"notes": ["The numbers that follow are only as calculated, and are too unsure to count as results. The response to a field didn't converge with the k-points of our usual mesh, and no finer one was run.", "Electronic permittivity ε∞, with the ions held: 8.75 in the plane of a and b and 8.30 along c, with a mean of 8.60. Well below the gap and above the vibrations, the mean gives a refractive index of 2.933, and the birefringence is 0.077, with the lower index for a field along c.", "Born charges in e, as means over directions: Ag +1.14, Be +1.59 (principal values +1.29, +1.73 and +1.73), Sn +2.71 (principal values +2.31, +2.90 and +2.90), Te −1.64 (principal values −2.44, −1.50 and −0.98).", "The crystal has no gap in r²SCAN+rVV10, and a separate run found one of 0.28 eV in HSE06. Band gap in HSE06, with spin–orbit coupling: 0.06 eV, against 0.28 eV without it.", "Where the gap without exact exchange is narrow or closed, as it is here, HSE06's electronic permittivity can be far off."]}, "run_times": {"this_property": ["HSE06 single point (8 atoms, 32 k-points): 24 s on 16 vCPUs (AMD EPYC).", "HSE06 DFPT permittivity and Born charges with their ground state (8 atoms, 32 k-points): 11 min on 16 vCPUs (AMD EPYC).", "Together these used 3.0 vCPU-hours."]}}